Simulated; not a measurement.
{"formula": "MnTiV4O12", "space_group": "C2", "property": "magnetic ground state among collinear orders", "method": {"name": "r²SCAN+U (U = 1.7 eV on Mn, 1.4 eV on Ti and 1 eV on V)", "program": "dft", "known_error": "On oxides and halides with a U in our tests, it told rightly whether a magnet has a net moment or is an antiferromagnet in 158 of 184, missed measured ordered moments by 0.3 μB on average, and gave an order to 10 of 11 that really have none. Its competing phases and elements may have used one too. Put on one zero, their energies agreed within 0.13 meV per atom in nine of ten, but about one magnetic run in fifty ended in another state."}, "notes": ["The moments are spins alone, and a site's is that within a sphere whose radius is about 0.4 of its atom's shortest bond.", "A label such as V1 counts that element's sites, in the structure's order.", "In our tests on oxides, the gap in r²SCAN with a U missed measured ones by 0.5 eV on average, and was about as often too wide as too narrow."], "caution": "Some of these results are doubtful; see the notes after them.", "structure": {"cell": {"a": 10.504, "b": 8.954, "c": 5.562, "beta": 107.86}, "sites": [["Mn", "2a", 0, -0.0038, 0], ["Ti", "2b", 0, 0.1739, 0.5], ["V", "4c", 0.2193, 0.6921, 0.0511], ["V", "4c", 0.2197, 0.4872, 0.5696], ["O", "4c", 0.1051, 0.0282, 0.3983], ["O", "4c", 0.1082, 0.1688, 0.8616], ["O", "4c", 0.1272, 0.3317, 0.4704], ["O", "4c", 0.1545, 0.6289, 0.746], ["O", "4c", 0.162, 0.5933, 0.2539], ["O", "4c", 0.1835, 0.879, 0.0763]], "relaxed_in": "r²SCAN+U (U = 1.7 eV on Mn, 1.4 eV on Ti and 1 eV on V)", "starting_structure": "a calculated one from the Alexandria database"}, "values": {"magnetic_order": "ferromagnetic", "kind_of_order_is_decided_in_this_method": false, "net_moment_μB_per_formula_unit": 7.0, "magnetisation_T": 0.33, "site_moments_μB": {"Mn": 4.16, "Ti": 0.04, "V1": 0.12, "V2": 0.72, "O3": -0.07}, "list_of_orders": [{"order": "spins opposed in none of the Mn–V2 pairs at 3.18 Å, none of the V2–V2 pairs at 4.44 Å and all at 4.62 Å", "energy_meV_per_magnetic_atom": -0.1}, {"order": "parallel spins", "energy_meV_per_magnetic_atom": 0}, {"order": "spins opposed in none of the Mn–V2 pairs at 3.18 Å, all of the V2–V2 pairs at 4.44 Å and half at 4.62 Å", "energy_meV_per_magnetic_atom": 0.0}, {"order": "spins opposed in all of the Mn–V2 pairs at 3.18 Å, none of the V2–V2 pairs at 4.44 Å and none at 4.62 Å", "energy_meV_per_magnetic_atom": 4.8}]}, "ground_state": {"method": "r²SCAN+U", "program": "dft", "energy_above_hull_meV_per_atom": 58}, "notes_on_the_results": {"notes": ["By their coarse meshes of k-points, the list's energies can be several meV off.", "The magnetic order is undecided, since the lowest states are too close to rank with confidence. One of them has opposed spins and no net moment, and the values are for another.", "No state is clearly lower than this one, of those found from 14 collinear starts. The list's distances and energies, per magnetic atom, are from rougher runs with fewer k-points, on the structure relaxed from parallel spins. With the full k-points, and relaxed only where that promised a gain, the best other state lies 0.1 meV per magnetic atom lower. That is so slight that parallel spins are shown by convention. The gap depends on the order: in r²SCAN+U and on the same k-points, another state, with opposed spins and no net moment, has a gap that is 0.27 eV wider. The list leaves out further states, from 0.0 up. The atoms that count as magnetic here are all of the Mn and half of the V.", "The electrons with a U may settle in several states, and this is the lowest that a search found in this cell."]}}